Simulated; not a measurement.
{"formula": "NaV3(SO4)2(OH)6", "space_group": "R-3m", "property": "band gap and magnetic moments under pressure", "method": {"name": "r²SCAN+U (U = 1 eV on V), from cells of slightly less and more volume with the shape and atoms relaxed, at 0 K", "program": "dft", "known_error": "In our tests of r²SCAN on nine mostly stiff crystals without moments, the gap's dE/d ln V was on average 1.0 eV from the measured one and its dE/dP 7 meV per GPa, though a soft crystal's error per GPa can be many times that, and those tests say nothing of a magnet's slopes."}, "notes": ["The remaining notes are on the crystal's structure and ground state.", "In our tests on oxides, the gap in r²SCAN with a U missed measured ones by 0.5 eV on average, and was about as often too wide as too narrow.", "r²SCAN+U can choose the wrong magnetic order, or give one to a crystal that really has none."], "caution": "Some of these results are doubtful; see the notes after them.", "structure": {"cell": {"a": 7.286, "c": 16.832}, "sites": [["Na", "3a", 0, 0, 0], ["V", "9d", 0.5, 0, 0.5], ["H", "18h", 0.1386, 0.8614, 0.5615], ["S", "6c", 0, 0, 0.3111], ["O", "6c", 0, 0, 0.3982], ["O", "18h", 0.111, 0.889, 0.7179], ["O", "18h", 0.127, 0.873, 0.1331]], "relaxed_in": "r²SCAN+U (U = 1 eV on V)", "starting_structure": "a measured one, of the deuterated compound, from the Crystallography Open Database"}, "values": {"gap_slope_with_pressure_meV_per_GPa": -15.2, "gap_slope_with_log_volume_eV": 0.86, "least_direct_gap_slope_with_log_volume_eV": 0.86, "log_moment_slope_with_log_volume": 0.09, "hydrostatic_bulk_modulus_GPa": 56.6}, "ground_state": {"method": "r²SCAN+U", "program": "dft", "energy_above_hull_meV_per_atom": 0, "band_gap_eV": 1.5, "magnetic_order": "ferromagnetic", "kind_of_order_is_decided_in_this_method": false}, "notes_on_the_results": {"notes": ["With 2% less and more volume (steps of 0.02 in ln V), and the shape and atoms relaxed, in the same magnetic order, the pressure changes by +1.22 and −1.05 GPa, which is a bulk modulus of 56.6 GPa. Each 1% of volume changes a by 0.16% and c by 0.67%.", "The r²SCAN+U gap changes by −18 meV when squeezed and by +17 meV when stretched, so dE/d ln V is 0.86 eV and dE/dP is −15.2 meV per GPa.", "The gap stays direct, so the least direct gap has nearly the same slope.", "The integral of the spin density's size, which is 0.25 μB per atom, changes by −0.18% when squeezed and by +0.18% when stretched, so d ln m/d ln V is 0.09. The net moment doesn't change.", "A slope of under 1 eV in the volume is within the method's error, so even its sign is unsure.", "The remaining notes are on the crystal's structure and ground state.", "The magnetic order is undecided, since the lowest states are too close to rank with confidence."]}, "run_times": {"this_property": ["r²SCAN+U relaxation in a fixed cell, 5 runs (26 atoms, 175 k-points, spin-polarised): from 15 s (1 step) to 39 s (5 steps) on 16 vCPUs (AMD EPYC), summing to 2.1 min.", "r²SCAN+U single point with band energies, 3 runs (26 atoms, 175 k-points, spin-polarised): from 12 s (bands at 18 k-points) to 16 s (bands at 29 k-points) on 16 vCPUs (AMD EPYC), summing to 42 s.", "Together these used 45 vCPU-minutes."]}}